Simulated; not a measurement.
{"formula": "TaMnSi2", "space_group": "Immm", "property": "magnetic ground state among collinear orders", "method": {"name": "r²SCAN", "program": "dft", "known_error": "On metals of V to Ni other than oxides and halides in our tests, it told rightly whether a magnet has a net moment or is an antiferromagnet in 82 of 96, made strong magnets' net moments 14% too large on average, and gave moments to 13 of 22 that have no magnetic order. Its competing phases and elements may have used any of our builds. Put on one zero, their energies agreed within 0.13 meV per atom in nine of ten, but about one magnetic run in fifty ended in another state."}, "notes": ["The moments are spins alone, and a site's is that within a sphere whose radius is about 0.4 of its atom's shortest bond.", "A label such as Ta2 counts that element's sites, in the structure's order.", "The values with spin–orbit coupling rest on a further run, with no atom moved and the spins started along c. All the others leave it out.", "Plain r²SCAN's moments in the antiferromagnetic metals that we tested were about right where the measured ones are large, but 1 to 2 μB too high where those are about 2 μB or less. Plain r²SCAN also gives moments, small or large, to many metals that have no magnetic order."], "caution": "Some of these results are doubtful; see the notes after them.", "values": {"magnetic_order": "antiferromagnetic", "kind_of_order_is_decided_in_this_method": true, "net_moment_μB_per_formula_unit": 0.0, "site_moments_μB": {"Ta2": [0.1, -0.1], "Mn1": [1.05, -1.05], "Mn2": [1.92, -1.92]}, "with_spin_orbit": {"sizes_of_spin_moments_μB": {"Mn": {"from": 1.04, "to": 1.92}}}, "without_it_on_the_same_k_points": {"sizes_of_spin_moments_μB": {"Mn": {"from": 1.05, "to": 1.92}}}, "list_of_orders": [{"order": "the ground state's order (spins opposed in none of the Mn2–Mn2 pairs at 2.49 Å, all of the Mn1–Mn1 pairs at 3.85 Å, all of the Mn2–Mn2 pairs at 3.85 Å and none of the Mn1–Mn2 pairs at 4.33 Å)", "energy_meV_per_magnetic_atom": -13.9}, {"order": "spins opposed in none of the Mn2–Mn2 pairs at 2.49 Å, none of the Mn1–Mn1 pairs at 3.85 Å, all of the Mn2–Mn2 pairs at 3.85 Å and half of the Mn1–Mn2 pairs at 4.33 Å", "energy_meV_per_magnetic_atom": -8.0}, {"order": "spins opposed in none of the Mn2–Mn2 pairs at 2.49 Å, none of the Mn1–Mn1 pairs at 3.85 Å, none of the Mn2–Mn2 pairs at 3.85 Å and all of the Mn1–Mn2 pairs at 4.33 Å", "energy_meV_per_magnetic_atom": -7.6}, {"order": "parallel spins", "energy_meV_per_magnetic_atom": 0}, {"order": "spins opposed in all of the Mn2–Mn2 pairs at 2.49 Å, none of the Mn1–Mn1 pairs at 3.85 Å, all of the Mn2–Mn2 pairs at 3.85 Å and half of the Mn1–Mn2 pairs at 4.33 Å", "energy_meV_per_magnetic_atom": 145}]}, "structure": {"cell": {"a": 4.986, "b": 7.694, "c": 16.625}, "sites": [["Ta", "4i", 0, 0, 0.1424], ["Ta", "8l", 0, 0.2628, 0.4069], ["Mn", "4g", 0, 0.2492, 0], ["Mn", "8k", 0.25, 0.25, 0.25], ["Si", "4e", 0.2583, 0, 0], ["Si", "4f", 0.2575, 0.5, 0], ["Si", "4i", 0, 0, 0.3028], ["Si", "4j", 0.5, 0, 0.209], ["Si", "8l", 0, 0.3488, 0.1343]], "relaxed_in": "r²SCAN", "starting_structure": "a calculated one from the Open Quantum Materials Database"}, "ground_state": {"method": "r²SCAN", "program": "dft", "energy_above_hull_meV_per_atom": 20}, "notes_on_the_results": {"notes": ["By their coarse meshes of k-points, the list's energies can be several meV off.", "Spins are parallel out to 2.49 Å, and opposed in all of the Mn1–Mn1 pairs at 3.83 Å and in all of the Mn2–Mn2 pairs at 3.85 Å. The spins form alternating (010) layers, 3.8 Å apart.", "This is the lowest state found from 23 collinear starts. The list's distances and energies, per Mn, are from rougher runs with fewer k-points, on the structure relaxed from parallel spins. With the two compared states relaxed and with the full k-points, this state lies 17.6 meV per Mn below parallel spins. The list leaves out further states, from +2.1 up."]}}